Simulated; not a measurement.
{"title": "On fluorinated rutile SnO₂(110), with 9.3 F per nm², one Sn atom takes 1 DME", "sort": "ligand addition", "process": "A model of a step in thermal atomic layer etching. Materials and reagents are varied systematically, so this pair needn't be a known or workable etch.", "surface": "fluorinated rutile SnO₂(110), with 9.3 F per nm². The reacting atom is one of the top Sn atoms, chosen for its bonds to F. It starts with 5 O and 1 F as neighbours, of which 1 F is terminal.", "notation": "Each energy is that of its equation's right side less the left, so it's negative where energy is released. What isn't in square brackets is a gas. DME is 1,2-dimethoxyethane.", "series": [{"series": "On fluorides and fluorinated surfaces, a metal atom takes 1 DME", "what_changes": "the surface", "here": "fluorinated rutile SnO₂(110), with 9.3 F per nm²"}, {"series": "On fluorinated rutile SnO₂(110), with 9.3 F per nm², one Sn atom takes 1 of a neutral base", "what_changes": "the ligand", "here": "DME"}], "method": {"slab": "The slab was cut from the bulk crystal, with 4 trilayers, of which the lowest 2 are held. Some of the top layer's O were each exchanged for two F, at places that were sought with the learned potential PET-MAD and ranked in r²SCAN+rVV10. Its back has the same ending, which is held too. For this record DFT relaxed all but the 78 held atoms of the slab's 156 (Sn₄₈O₈₄F₂₄), in a periodic cell of 11.71 by 11.71 Å at 70° (1.29 nm²) that is 35 Å high.", "dft": "Plane-wave PAW DFT in our DFT code, with a cutoff of 570 eV (around which the plane waves fade out), the Γ point alone, Gaussian smearing of 0.02 eV and a dipole correction. Each gas is one molecule in a box, at the same cutoff. Structures were converged on r²SCAN+rVV10's own forces, to 0.03 eV/Å unless a doubt says otherwise, by our optimiser, in which a learned potential only chooses the next point. Each energy is then a single point with a search for lower electronic states, magnetic ones included. The values in HSE06-D3(BJ), rev-vdW-DF2, RPBE and ωB97M-V are such single points on r²SCAN+rVV10's structures, and not those methods' own minima or saddles. RPBE has no dispersion term, so can put a state that dispersion binds, as it does a large adsorbed molecule, far too high.", "search": "Each changed surface was searched with the potential PET-MAD-S 1.6, learned from r²SCAN without spin, with D3(BJ) added, in 336 to 768 relaxations from random starts, short hot dynamics, ligands placed anew and hops of anions. Only forms in which every ligand is whole and bonded to the reacting atom, and no other metal atom has moved by over 1.6 Å, were counted. Those counts include a deeper search, from new starts and with more moves of anions, for the surface without its Sn atom and 4 F. The vacancy was also searched without the limit on moves, which gained 0.1 eV at most. More starts were then made from these states' forms and their relatives' (with other ligands, or more or fewer, on this slab or a like one), and most were first relaxed and ranked with a second learned potential. Such a start led DFT to the given form of [the surface with 1 DME on its Sn atom]. This record's counts and times leave out that ranking, and the starts that weren't kept. Molecules' shapes and spins were searched with the learned potential OrbMol-v2. DFT relaxed the lowest one or few of each, and its own lowest is given. A lower form may exist."}, "known_errors": ["This sort of step hasn't been checked against measurements on surfaces.", "A search with twice the effort and another seed led DFT to a form of one of the changed surfaces over 0.1 eV lower in 11 of 46 repeated cases (by up to 1.33 eV). Those repeats were made without any deeper search. On halides, slabs with 1.5 to 2.1 times the atoms changed 12 cases' energies by 0.076 eV on average (2.1% of their mean size), and by at most 0.22. VASP, on the same structures and where it found the same total moments, changed 26 cases' energies by 0.035 eV on average (1.3% of their mean size), and by at most 0.18. A finer k-mesh changed 24 cases' energies by 0.007 eV on average (0.2% of their mean size), and by at most 0.08.", "With two or more ligands on the atom, one search alone can miss a far lower form. ", "Molecules and crystals passed our check of the changes between like cases, against measured or tabulated enthalpies, which include the vibrations that these energies lack. r²SCAN+rVV10's mean errors, with their shares of the enthalpies' mean size, were 0.17 eV (5%) for 19 sublimations of halides, 0.10 eV (9%) for 13 gaseous dimers and adducts, 0.31 eV (33%) for 9 gas reactions that each exchange two to four F for Cl (half of it from InF₃ alone) and 0.33 eV (35%) for 4 reactions that form gaseous acetylacetonates. In the first two groups its values mostly lie above the enthalpies. On r²SCAN+rVV10's structures the four shares were 4, 8, 50 and 52% in HSE06-D3(BJ); 11, 10, 39 and 46% in rev-vdW-DF2; 43, 42, 41 and 53% in RPBE; 4, 5, 35 and 24% in ωB97M-V.", "Energies are electronic ones, extrapolated to no smearing, with no zero-point, thermal or entropy terms and no spin–orbit coupling. They hold for this slab and coverage, and the slab's size wasn't varied for this case.", "These are differences between minima. No barrier was calculated, nor any decomposition of the ligands, and each gas is the one written molecule, though some would condense or form larger ones."], "doubts": ["Binding on this face changes with the number of layers. On the bare slab, split water is bound about 0.1 eV (6%) more weakly than with five or six."], "values": [{"quantity": "energy to take up the last ligand", "definition": "[the starting surface] + DME → [the surface with 1 DME on its Sn atom]", "eV": {"r²SCAN+rVV10": -0.47, "HSE06-D3(BJ)": -0.28, "rev-vdW-DF2": -0.21, "RPBE": 1.25}, "agreement": "The 3 methods with dispersion agree on the sign, and span 0.26 eV, or 55% of r²SCAN+rVV10's value. RPBE, without dispersion, has the opposite sign to r²SCAN+rVV10."}, {"quantity": "energy for the atom to leave with its ligands", "definition": "[the surface with 1 DME on its Sn atom] → [the surface without its Sn atom and 4 F] + SnF₄(DME)", "eV": {"r²SCAN+rVV10": 4.73, "HSE06-D3(BJ)": 4.65, "rev-vdW-DF2": 3.55, "RPBE": 0.81}, "agreement": "The 3 methods with dispersion agree on the sign, and span 1.18 eV, or 25% of r²SCAN+rVV10's value. RPBE, without dispersion, has the same sign as r²SCAN+rVV10."}, {"quantity": "energy for the atom to leave as its plain halide", "definition": "[the starting surface] → [the surface without its Sn atom and 4 F] + SnF₄", "eV": {"r²SCAN+rVV10": 5.96, "HSE06-D3(BJ)": 5.73, "rev-vdW-DF2": 4.69, "RPBE": 2.67, "ωB97M-V": 5.98}, "agreement": "The 4 methods with dispersion agree on the sign, and span 1.29 eV, or 22% of r²SCAN+rVV10's value. RPBE, without dispersion, has the same sign as r²SCAN+rVV10."}, {"quantity": "energy of the whole removal from this site", "definition": "[the starting surface] + DME → [the surface without its Sn atom and 4 F] + SnF₄(DME)", "eV": {"r²SCAN+rVV10": 4.26, "HSE06-D3(BJ)": 4.37, "rev-vdW-DF2": 3.33, "RPBE": 2.07, "ωB97M-V": 4.39}, "agreement": "The 4 methods with dispersion agree on the sign, and span 1.06 eV, or 25% of r²SCAN+rVV10's value. RPBE, without dispersion, has the same sign as r²SCAN+rVV10."}], "notes": ["In the search for the surface with 1 DME on its Sn atom, the learned potential met a form 0.89 eV below the given one, in which a ligand was no longer bonded to the reacting atom, and which DFT didn't calculate. That form was passed over, so the state may be metastable.", "With 1 DME, 1 of the surface's own F has gone to a new site, and that state's energy includes this, on which the methods can differ much."], "states": {"about": "All of these are r²SCAN+rVV10's, unless a key names another method. An atom's number is its place in the cell, and a bonded neighbour is any atom within about 1.3 times the sum of the covalent radii. A slab's gap and edges are those of the whole thin slab at its k-points, surface states and underside included, so they aren't the material's own. Where a molecule has no bound empty level, its LUMO is a state of its box. The dipole is the whole cell's, and is positive where its positive end is on top. Numbers differ from state to state. Positions are those of the reacting atom, its ligands and their bonded neighbours, or of the atoms around a vacancy, with the vacuum along +z.", "each": [{"state": "the starting surface", "formula": "Sn₄₈O₈₄F₂₄", "bonded_neighbours_Å": {"Sn139": "F151 1.90, O109 2.09, O123 2.09, O131 2.09, O127 2.09, O121 2.09"}, "bonds_that_tie_it_to_the_surface_Å": {"Sn139": [2.09, 2.09, 2.09, 2.09, 2.09]}, "bader_charges_e": {"Sn139": 2.65}, "gap_eV": {"r²SCAN+rVV10": 2.17, "HSE06-D3(BJ)": 3.29}, "band_edges_from_the_vacuum_eV": {"r²SCAN+rVV10": {"highest_filled": -9.93, "lowest_empty": -7.76}, "HSE06-D3(BJ)": {"highest_filled": -10.93, "lowest_empty": -7.64}}, "dipole_e_Å": -0.01, "positions_Å": "O109 7.16 0.92 16.07; O121 9.24 0.74 18.04; O123 6.62 -1.09 18.04; O127 5.08 1.10 18.04; O131 7.70 2.94 18.04; Sn139 7.16 0.92 18.15; F151 7.16 0.92 20.05"}, {"state": "the surface with 1 DME on its Sn atom", "formula": "Sn₄₈C₄H₁₀O₈₆F₂₄", "other_starts_relaxed_by_dft_lie_higher_by_eV": [1.19, 1.23, 1.26, 1.26], "bonded_neighbours_Å": {"Sn139": "O131 2.03, O123 2.06, O109 2.07, O127 2.07, O121 2.07, O157 2.16"}, "bonds_that_tie_it_to_the_surface_Å": {"Sn139": [2.03, 2.06, 2.07, 2.07, 2.07]}, "ligands'_bonds_to_metal_atoms_Å": ["DME: O157–Sn139 2.16"], "rise_from_its_starting_place_Å": -0.04, "bader_charges_e": {"Sn139": 2.62, "O157": -1.14, "O161": -1.12, "sum over the ligands": 0.16}, "gap_eV": {"r²SCAN+rVV10": 0.54, "HSE06-D3(BJ)": 1.52}, "band_edges_from_the_vacuum_eV": {"r²SCAN+rVV10": {"highest_filled": -6.8, "lowest_empty": -6.26}, "HSE06-D3(BJ)": {"highest_filled": -7.65, "lowest_empty": -6.12}}, "dipole_e_Å": 1.06, "positions_Å": "O109 7.17 0.88 16.04; O121 9.23 0.70 18.10; O123 6.63 -1.06 18.10; O127 5.11 1.13 18.09; O131 7.73 2.87 17.93; Sn139 7.17 0.93 18.11; O157 7.17 0.94 20.27; C158 6.07 1.43 21.09; C159 8.27 0.44 21.09; C160 7.83 -0.69 21.99; O161 7.16 -1.68 21.25; C162 6.51 -2.61 22.10; H163 5.55 0.57 21.52; H164 6.49 2.10 21.84; H165 5.40 2.00 20.46; H166 8.65 1.28 21.67; H167 9.03 0.12 20.40; H168 8.74 -1.08 22.48; H169 7.18 -0.32 22.80; H170 5.85 -2.09 22.80; H171 7.24 -3.21 22.67; H172 5.91 -3.27 21.48"}, {"state": "DME", "formula": "C₄H₁₀O₂", "bader_charges_e": {"O5": -1.12}}, {"state": "the surface without its Sn atom and 4 F", "formula": "Sn₄₇O₈₄F₂₀", "other_starts_relaxed_by_dft_lie_higher_by_eV": [0.21, 0.46], "bonded_neighbours_Å": {"O109": "Sn85 1.97, Sn90 1.98", "O121": "Sn135 1.94, Sn143 1.95", "O131": "Sn136 1.94, Sn143 1.95", "O123": "Sn139 1.95, Sn133 1.95", "O127": "Sn139 1.95, Sn134 1.95", "Sn139": "O123 1.95, O127 1.95, O110 2.01, O126 2.16, O129 2.16", "Sn143": "O131 1.95, O121 1.95, O111 2.01, O122 2.11, O132 2.11", "Sn133": "O123 1.95, O128 2.04, O117 2.05, O115 2.06, F144 2.09, F149 2.15"}, "gap_eV": {"r²SCAN+rVV10": 1.68, "HSE06-D3(BJ)": 2.74}, "dipole_e_Å": 1.01, "positions_Å": "O109 7.17 0.92 16.01; O121 9.44 0.78 18.42; O123 6.51 -1.29 18.44; O127 4.86 1.07 18.44; O131 7.81 3.11 18.42; Sn133 7.75 -2.73 18.02; Sn139 4.66 -0.83 18.03; Sn143 9.67 2.67 18.02"}, {"state": "SnF₄(DME)", "formula": "SnC₄H₁₀O₂F₄", "bonded_neighbours_Å": {"Sn1": "F3 1.91, F2 1.91, F5 1.93, F4 1.93, O10 2.28, O6 2.28"}, "bader_charges_e": {"Sn1": 2.75, "F2": -0.73, "F3": -0.73, "F4": -0.73, "F5": -0.73, "O6": -1.12, "O10": -1.12}, "homo_lumo_gap_eV": {"r²SCAN+rVV10": 6.21, "HSE06-D3(BJ)": 7.42}, "positions_Å": "Sn1 9.23 8.78 9.88; F2 9.59 9.63 11.56; F3 10.13 7.10 9.86; F4 10.55 9.77 8.87; F5 7.49 8.09 10.34; O6 8.01 10.61 9.28; C7 8.54 11.87 9.75; C8 7.78 10.60 7.87; C9 7.34 9.21 7.50; O10 8.42 8.32 7.81; C11 8.07 6.94 7.59; H12 8.70 11.76 10.82; H13 9.49 12.07 9.25; H14 7.81 12.65 9.54; H15 8.71 10.87 7.35; H16 7.00 11.33 7.63; H17 6.45 8.92 8.07; H18 7.13 9.16 6.43; H19 7.22 6.67 8.22; H20 8.94 6.36 7.88; H21 7.84 6.81 6.53"}, {"state": "SnF₄", "formula": "SnF₄", "bonded_neighbours_Å": {"Sn1": "F5 1.88, F4 1.88, F2 1.88, F3 1.88"}, "bader_charges_e": {"Sn1": 2.72, "F5": -0.68}}]}, "run_times": ["r²SCAN+rVV10 relaxation in our DFT code, with the learned potential PET-MAD choosing the steps, 11 runs (151 to 172 atoms): 72 to 260 s each on 16 vCPUs (AMD EPYC, AMD EPYC 9755, Intel Xeon).", "r²SCAN+rVV10 single point in our DFT code, with a search for lower electronic states, 11 runs (151 to 172 atoms): 98 to 248 s each on 16 vCPUs (AMD EPYC, AMD EPYC 9755, Intel Xeon).", "search for low forms with the learned potential PET-MAD and D3(BJ), 5 runs (151 to 172 atoms): 2,344 to 5,797 s each on 16 vCPUs (AMD EPYC, Intel Xeon).", "search for low forms with the learned potential PET-MAD and D3(BJ) (156 atoms): 2,001 s on 32 vCPUs (Intel Xeon).", "rev-vdW-DF2 single point in our DFT code, with a search for lower electronic states, 4 runs (151 to 172 atoms): 67 to 271 s each on 16 vCPUs (AMD EPYC, AMD EPYC 9755, Intel Xeon).", "RPBE single point in our DFT code, with a search for lower electronic states, 4 runs (151 to 172 atoms): 55 to 121 s each on 16 vCPUs (AMD EPYC, AMD EPYC 9755, Intel Xeon).", "HSE06-D3(BJ) single point in our DFT code, with a search for lower electronic states (156 atoms): 15 s on one H200.", "ωB97M-V single point in our DFT code, with a search for lower electronic states (156 atoms): 35 s on one H200.", "HSE06-D3(BJ) single point in our DFT code, with a search for lower electronic states (172 atoms): 23 s on one H100.", "search for a molecule's low forms with the learned potential OrbMol-v2, 3 runs (5 to 21 atoms): 13 to 57 s each on 8 vCPUs (AMD EPYC, Intel Xeon).", "r²SCAN+rVV10 relaxation of a molecule in our DFT code, with the learned potential OrbMol-v2 choosing the steps, 3 runs (5 to 21 atoms): 15 to 37 s each on 16 vCPUs (AMD EPYC).", "r²SCAN+rVV10 single point of a molecule in our DFT code, with a search for lower electronic states, 2 runs (5 to 16 atoms): 35 to 47 s each on 8 vCPUs (AMD EPYC).", "rev-vdW-DF2 single point of a molecule in our DFT code, with a search for lower electronic states, 2 runs (5 to 16 atoms): 20 to 30 s each on 8 vCPUs (AMD EPYC).", "RPBE single point of a molecule in our DFT code, with a search for lower electronic states, 2 runs (5 to 16 atoms): 10 to 15 s each on 8 vCPUs (AMD EPYC).", "HSE06-D3(BJ) single point of a molecule in our DFT code, with a search for lower electronic states, 2 runs (5 to 16 atoms): 10 to 13 s each on one H200.", "ωB97M-V single point of a molecule in our DFT code, with a search for lower electronic states, 2 runs (5 to 16 atoms): 13 to 20 s each on one H200.", "HSE06-D3(BJ) single point in our DFT code, with a search for lower electronic states, 2 runs (151 atoms): 732 to 964 s each on 16 vCPUs (AMD EPYC, Intel Xeon).", "ωB97M-V single point in our DFT code, with a search for lower electronic states, 2 runs (151 atoms): 1,204 to 1,850 s each on 16 vCPUs (AMD EPYC, Intel Xeon).", "r²SCAN+rVV10 single point of a molecule in our DFT code, with a search for lower electronic states (21 atoms): 42 s on 16 vCPUs (AMD EPYC).", "rev-vdW-DF2 single point of a molecule in our DFT code, with a search for lower electronic states (21 atoms): 33 s on 16 vCPUs (AMD EPYC).", "RPBE single point of a molecule in our DFT code, with a search for lower electronic states (21 atoms): 42 s on 16 vCPUs (Intel Xeon).", "HSE06-D3(BJ) single point of a molecule in our DFT code, with a search for lower electronic states (21 atoms): 13 s on one H100.", "ωB97M-V single point of a molecule in our DFT code, with a search for lower electronic states (21 atoms): 23 s on one H100."]}